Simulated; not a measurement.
{"formula": "Th(HSO4)2(SO4)", "space_group": "P-1", "property": "infrared spectrum", "method": {"name": "r²SCAN, from the harmonic vibrations at Γ and the Born charges", "program": "dft", "known_error": "In our tests of r²SCAN on 200 measured infrared and Raman lines of 41 crystals, half of the frequencies were within 1.6% and nine in ten within 7%, soft ones worst, but no intensity was compared with a measurement."}, "notes": ["By symmetry, the optical modes are 54Ag, seen in Raman spectra alone; and 51Au, seen in infrared spectra alone.", "Only a few kinds of bond are examined in naming a mode's motion, so it may also stretch others.", "The lines are at their harmonic, transverse frequencies. Stability away from Γ wasn't calculated. Intensities are areas, averaged over directions and for a mole of the formula as it's written. A relative one has the largest as 100, and is null where symmetry forbids the line. Only the main shares of the kinetic energy are given.", "The values leave out spin–orbit coupling.", "The remaining notes are on the crystal's structure and ground state.", "The gap in r²SCAN is typically 20 to 30% too narrow, by our tests.", "With spin–orbit coupling a gap in r²SCAN is usually too narrow, so it needn't be nearer the real one than the gap without."], "caution": "Some of these results are doubtful; see the notes after them.", "values": {"infrared_active_lines": 51, "strongest_line_cm-1": 2566, "its_intensity_km_per_mol": 3702, "total_intensity_km_per_mol": 18948, "highest_polar_longitudinal_frequency_cm-1": 3561, "lines": [{"frequency_cm-1": 51, "symmetry": "Ag", "relative_intensity": null, "raman_active": true, "kinetic_energy": "O 84%"}, {"frequency_cm-1": 67, "symmetry": "Au", "relative_intensity": 0, "raman_active": false, "kinetic_energy": "O 75%, S 23%", "motion": "shifts HSO₄ groups"}, {"frequency_cm-1": 69, "symmetry": "Ag", "relative_intensity": null, "raman_active": true, "kinetic_energy": "O 66%, Th 29%"}, {"frequency_cm-1": 76, "symmetry": "Ag", "relative_intensity": null, "raman_active": true, "kinetic_energy": "Th 60%, O 31%"}, {"frequency_cm-1": 80, "symmetry": "Au", "relative_intensity": 0, "raman_active": false, "kinetic_energy": "O 92%", "motion": "turns HSO₄ groups"}, {"frequency_cm-1": 81, "symmetry": "Ag", "relative_intensity": null, "raman_active": true, "kinetic_energy": "O 64%, Th 32%"}, {"frequency_cm-1": 101, "symmetry": "Ag", "relative_intensity": null, "raman_active": true, "kinetic_energy": "O 49%, Th 38%"}, {"frequency_cm-1": 105, "symmetry": "Au", "relative_intensity": 0, "raman_active": false, "kinetic_energy": "O 84%"}, {"frequency_cm-1": 112, "symmetry": "Ag", "relative_intensity": null, "raman_active": true, "kinetic_energy": "O 77%"}, {"frequency_cm-1": 115, "symmetry": "Ag", "relative_intensity": null, "raman_active": true, "kinetic_energy": "O 75%, S 20%", "motion": "shifts HSO₄ groups"}, {"frequency_cm-1": 117, "symmetry": "Au", "relative_intensity": 0, "raman_active": false, "kinetic_energy": "O 81%"}, {"frequency_cm-1": 123, "symmetry": "Ag", "relative_intensity": null, "raman_active": true, "kinetic_energy": "O 90%"}, {"frequency_cm-1": 130, "symmetry": "Au", "relative_intensity": 0, "raman_active": false, "kinetic_energy": "O 78%, S 15%"}, {"frequency_cm-1": 130, "symmetry": "Ag", "relative_intensity": null, "raman_active": true, "kinetic_energy": "O 73%, Th 17%"}, {"frequency_cm-1": 137, "symmetry": "Au", "relative_intensity": 0, "raman_active": false, "kinetic_energy": "O 82%"}, {"frequency_cm-1": 140, "symmetry": "Ag", "relative_intensity": null, "raman_active": true, "kinetic_energy": "O 73%, S 17%", "motion": "shifts HSO₄ groups"}, {"frequency_cm-1": 142, "symmetry": "Au", "relative_intensity": 5, "raman_active": false, "kinetic_energy": "O 63%, Th 28%"}, {"frequency_cm-1": 146, "symmetry": "Au", "relative_intensity": 12, "raman_active": false, "kinetic_energy": "Th 46%, O 45%"}, {"frequency_cm-1": 149, "symmetry": "Ag", "relative_intensity": null, "raman_active": true, "kinetic_energy": "O 80%"}, {"frequency_cm-1": 154, "symmetry": "Ag", "relative_intensity": null, "raman_active": true, "kinetic_energy": "O 73%, S 17%"}, {"frequency_cm-1": 158, "symmetry": "Ag", "relative_intensity": null, "raman_active": true, "kinetic_energy": "O 68%, S 22%", "motion": "shifts HSO₄ groups"}, {"frequency_cm-1": 159, "symmetry": "Au", "relative_intensity": 8, "raman_active": false, "kinetic_energy": "O 54%, Th 38%"}, {"frequency_cm-1": 163, "symmetry": "Au", "relative_intensity": 4, "raman_active": false, "kinetic_energy": "O 65%, Th 18%, S 17%"}, {"frequency_cm-1": 169, "symmetry": "Ag", "relative_intensity": null, "raman_active": true, "kinetic_energy": "O 78%"}, {"frequency_cm-1": 170, "symmetry": "Ag", "relative_intensity": null, "raman_active": true, "kinetic_energy": "O 69%, S 19%", "motion": "shifts SO₄ groups"}, {"frequency_cm-1": 177, "symmetry": "Au", "relative_intensity": 0, "raman_active": false, "kinetic_energy": "O 83%", "motion": "turns HSO₄ groups"}, {"frequency_cm-1": 178, "symmetry": "Au", "relative_intensity": 2, "raman_active": false, "kinetic_energy": "O 80%, S 19%"}, {"frequency_cm-1": 183, "symmetry": "Ag", "relative_intensity": null, "raman_active": true, "kinetic_energy": "O 63%, Th 20%, S 16%"}, {"frequency_cm-1": 186, "symmetry": "Au", "relative_intensity": 2, "raman_active": false, "kinetic_energy": "O 82%"}, {"frequency_cm-1": 189, "symmetry": "Au", "relative_intensity": 1, "raman_active": false, "kinetic_energy": "O 90%", "motion": "turns HSO₄ groups"}, {"frequency_cm-1": 194, "symmetry": "Ag", "relative_intensity": null, "raman_active": true, "kinetic_energy": "O 78%"}, {"frequency_cm-1": 215, "symmetry": "Ag", "relative_intensity": null, "raman_active": true, "kinetic_energy": "O 79%, S 17%"}, {"frequency_cm-1": 220, "symmetry": "Au", "relative_intensity": 0, "raman_active": false, "kinetic_energy": "O 94%", "motion": "turns HSO₄ groups"}, {"frequency_cm-1": 221, "symmetry": "Ag", "relative_intensity": null, "raman_active": true, "kinetic_energy": "O 78%, S 18%"}, {"frequency_cm-1": 224, "symmetry": "Au", "relative_intensity": 0, "raman_active": false, "kinetic_energy": "O 91%"}, {"frequency_cm-1": 225, "symmetry": "Ag", "relative_intensity": null, "raman_active": true, "kinetic_energy": "O 79%, S 18%"}, {"frequency_cm-1": 231, "symmetry": "Au", "relative_intensity": 3, "raman_active": false, "kinetic_energy": "O 72%, S 25%"}, {"frequency_cm-1": 244, "symmetry": "Au", "relative_intensity": 3, "raman_active": false, "kinetic_energy": "O 89%"}, {"frequency_cm-1": 259, "symmetry": "Ag", "relative_intensity": null, "raman_active": true, "kinetic_energy": "O 78%"}, {"frequency_cm-1": 375, "symmetry": "Au", "relative_intensity": 3, "raman_active": false, "kinetic_energy": "O 53%, H 46%", "motion": "bends HSO₄ groups"}, {"frequency_cm-1": 390, "symmetry": "Ag", "relative_intensity": null, "raman_active": true, "kinetic_energy": "O 51%, H 48%", "motion": "bends HSO₄ groups"}, {"frequency_cm-1": 397, "symmetry": "Au", "relative_intensity": 0, "raman_active": false, "kinetic_energy": "O 99%", "motion": "bends HSO₄ groups"}, {"frequency_cm-1": 407, "symmetry": "Au", "relative_intensity": 0, "raman_active": false, "kinetic_energy": "O 98%", "motion": "bends HSO₄ groups"}, {"frequency_cm-1": 413, "symmetry": "Ag", "relative_intensity": null, "raman_active": true, "kinetic_energy": "O 98%", "motion": "bends HSO₄ groups"}, {"frequency_cm-1": 417, "symmetry": "Au", "relative_intensity": 0, "raman_active": false, "kinetic_energy": "O 99%", "motion": "bends SO₄ groups"}, {"frequency_cm-1": 421, "symmetry": "Ag", "relative_intensity": null, "raman_active": true, "kinetic_energy": "O 98%", "motion": "bends HSO₄ groups"}, {"frequency_cm-1": 431, "symmetry": "Ag", "relative_intensity": null, "raman_active": true, "kinetic_energy": "O 98%", "motion": "bends SO₄ groups"}, {"frequency_cm-1": 438, "symmetry": "Au", "relative_intensity": 0, "raman_active": false, "kinetic_energy": "O 96%", "motion": "bends HSO₄ groups"}, {"frequency_cm-1": 448, "symmetry": "Au", "relative_intensity": 3, "raman_active": false, "kinetic_energy": "O 96%", "motion": "bends SO₄ groups"}, {"frequency_cm-1": 454, "symmetry": "Ag", "relative_intensity": null, "raman_active": true, "kinetic_energy": "O 92%", "motion": "bends HSO₄ groups"}, {"frequency_cm-1": 460, "symmetry": "Ag", "relative_intensity": null, "raman_active": true, "kinetic_energy": "O 98%", "motion": "bends SO₄ groups"}, {"frequency_cm-1": 467, "symmetry": "Au", "relative_intensity": 7, "raman_active": false, "kinetic_energy": "O 52%, H 46%", "motion": "bends HSO₄ groups"}, {"frequency_cm-1": 475, "symmetry": "Ag", "relative_intensity": null, "raman_active": true, "kinetic_energy": "O 55%, H 43%", "motion": "bends HSO₄ groups"}, {"frequency_cm-1": 549, "symmetry": "Au", "relative_intensity": 3, "raman_active": false, "kinetic_energy": "O 70%, S 24%", "motion": "bends HSO₄ groups"}, {"frequency_cm-1": 553, "symmetry": "Ag", "relative_intensity": null, "raman_active": true, "kinetic_energy": "O 72%, S 21%", "motion": "bends HSO₄ groups"}, {"frequency_cm-1": 563, "symmetry": "Au", "relative_intensity": 3, "raman_active": false, "kinetic_energy": "O 74%, S 22%", "motion": "bends HSO₄ groups"}, {"frequency_cm-1": 566, "symmetry": "Ag", "relative_intensity": null, "raman_active": true, "kinetic_energy": "O 76%, S 21%", "motion": "bends HSO₄ groups"}, {"frequency_cm-1": 578, "symmetry": "Au", "relative_intensity": 1, "raman_active": false, "kinetic_energy": "O 73%, S 26%"}, {"frequency_cm-1": 581, "symmetry": "Ag", "relative_intensity": null, "raman_active": true, "kinetic_energy": "O 73%, S 25%", "motion": "bends HSO₄ groups"}, {"frequency_cm-1": 585, "symmetry": "Ag", "relative_intensity": null, "raman_active": true, "kinetic_energy": "O 73%, S 25%", "motion": "bends HSO₄ groups"}, {"frequency_cm-1": 588, "symmetry": "Au", "relative_intensity": 2, "raman_active": false, "kinetic_energy": "O 71%, S 26%", "motion": "bends HSO₄ groups"}, {"frequency_cm-1": 588, "symmetry": "Au", "relative_intensity": 1, "raman_active": false, "kinetic_energy": "O 70%, S 28%", "motion": "bends HSO₄ groups"}, {"frequency_cm-1": 592, "symmetry": "Ag", "relative_intensity": null, "raman_active": true, "kinetic_energy": "O 72%, S 25%", "motion": "bends HSO₄ groups"}, {"frequency_cm-1": 595, "symmetry": "Ag", "relative_intensity": null, "raman_active": true, "kinetic_energy": "O 76%, S 23%", "motion": "bends HSO₄ groups"}, {"frequency_cm-1": 597, "symmetry": "Au", "relative_intensity": 0, "raman_active": false, "kinetic_energy": "O 74%, S 24%", "motion": "bends HSO₄ groups"}, {"frequency_cm-1": 605, "symmetry": "Au", "relative_intensity": 2, "raman_active": false, "kinetic_energy": "O 73%, S 25%", "motion": "bends HSO₄ groups"}, {"frequency_cm-1": 606, "symmetry": "Ag", "relative_intensity": null, "raman_active": true, "kinetic_energy": "O 76%, S 21%"}, {"frequency_cm-1": 617, "symmetry": "Ag", "relative_intensity": null, "raman_active": true, "kinetic_energy": "O 74%, S 24%", "motion": "bends SO₄ groups"}, {"frequency_cm-1": 617, "symmetry": "Au", "relative_intensity": 0, "raman_active": false, "kinetic_energy": "O 73%, S 26%", "motion": "bends SO₄ groups"}, {"frequency_cm-1": 637, "symmetry": "Au", "relative_intensity": 2, "raman_active": false, "kinetic_energy": "O 70%, S 28%", "motion": "bends SO₄ groups"}, {"frequency_cm-1": 637, "symmetry": "Ag", "relative_intensity": null, "raman_active": true, "kinetic_energy": "O 72%, S 26%", "motion": "bends SO₄ groups"}, {"frequency_cm-1": 899, "symmetry": "Au", "relative_intensity": 13, "raman_active": false, "kinetic_energy": "O 68%, S 28%", "motion": "stretches S–O"}, {"frequency_cm-1": 909, "symmetry": "Ag", "relative_intensity": null, "raman_active": true, "kinetic_energy": "O 68%, S 28%", "motion": "stretches S–O"}, {"frequency_cm-1": 951, "symmetry": "Au", "relative_intensity": 5, "raman_active": false, "kinetic_energy": "O 79%, S 21%", "motion": "stretches S–O"}, {"frequency_cm-1": 954, "symmetry": "Ag", "relative_intensity": null, "raman_active": true, "kinetic_energy": "O 70%, S 19%", "motion": "stretches S–O"}, {"frequency_cm-1": 964, "symmetry": "Au", "relative_intensity": 3, "raman_active": false, "kinetic_energy": "H 86%", "motion": "bends HSO₄ groups"}, {"frequency_cm-1": 967, "symmetry": "Ag", "relative_intensity": null, "raman_active": true, "kinetic_energy": "H 75%, O 21%", "motion": "bends HSO₄ groups"}, {"frequency_cm-1": 1039, "symmetry": "Ag", "relative_intensity": null, "raman_active": true, "kinetic_energy": "O 82%, S 17%", "motion": "stretches S–O"}, {"frequency_cm-1": 1041, "symmetry": "Au", "relative_intensity": 12, "raman_active": false, "kinetic_energy": "O 86%", "motion": "stretches S–O"}, {"frequency_cm-1": 1045, "symmetry": "Au", "relative_intensity": 25, "raman_active": false, "kinetic_energy": "O 67%, S 30%", "motion": "stretches S–O antisymmetrically"}, {"frequency_cm-1": 1051, "symmetry": "Ag", "relative_intensity": null, "raman_active": true, "kinetic_energy": "O 56%, S 40%", "motion": "stretches S–O antisymmetrically"}, {"frequency_cm-1": 1062, "symmetry": "Au", "relative_intensity": 26, "raman_active": false, "kinetic_energy": "O 73%, S 23%", "motion": "stretches S–O"}, {"frequency_cm-1": 1064, "symmetry": "Ag", "relative_intensity": null, "raman_active": true, "kinetic_energy": "O 81%, S 15%", "motion": "stretches S–O"}, {"frequency_cm-1": 1079, "symmetry": "Ag", "relative_intensity": null, "raman_active": true, "kinetic_energy": "O 63%, S 32%", "motion": "stretches S–O"}, {"frequency_cm-1": 1086, "symmetry": "Au", "relative_intensity": 17, "raman_active": false, "kinetic_energy": "O 68%, H 19%", "motion": "stretches S–O"}, {"frequency_cm-1": 1099, "symmetry": "Ag", "relative_intensity": null, "raman_active": true, "kinetic_energy": "O 62%, H 19%, S 19%", "motion": "stretches S–O"}, {"frequency_cm-1": 1109, "symmetry": "Au", "relative_intensity": 3, "raman_active": false, "kinetic_energy": "O 55%, S 24%, H 21%", "motion": "stretches S–O"}, {"frequency_cm-1": 1116, "symmetry": "Ag", "relative_intensity": null, "raman_active": true, "kinetic_energy": "O 55%, S 24%, H 22%", "motion": "stretches S–O"}, {"frequency_cm-1": 1124, "symmetry": "Au", "relative_intensity": 56, "raman_active": false, "kinetic_energy": "O 59%, S 39%", "motion": "stretches S–O antisymmetrically"}, {"frequency_cm-1": 1150, "symmetry": "Ag", "relative_intensity": null, "raman_active": true, "kinetic_energy": "O 51%, S 32%, H 16%", "motion": "stretches S–O antisymmetrically"}, {"frequency_cm-1": 1162, "symmetry": "Au", "relative_intensity": 44, "raman_active": false, "kinetic_energy": "O 49%, S 35%, H 16%", "motion": "stretches S–O antisymmetrically"}, {"frequency_cm-1": 1176, "symmetry": "Ag", "relative_intensity": null, "raman_active": true, "kinetic_energy": "O 55%, S 44%", "motion": "stretches S–O antisymmetrically"}, {"frequency_cm-1": 1178, "symmetry": "Au", "relative_intensity": 4, "raman_active": false, "kinetic_energy": "O 55%, S 40%", "motion": "stretches S–O antisymmetrically"}, {"frequency_cm-1": 1180, "symmetry": "Ag", "relative_intensity": null, "raman_active": true, "kinetic_energy": "O 55%, S 43%", "motion": "stretches S–O antisymmetrically"}, {"frequency_cm-1": 1181, "symmetry": "Au", "relative_intensity": 35, "raman_active": false, "kinetic_energy": "O 49%, S 39%", "motion": "stretches S–O antisymmetrically"}, {"frequency_cm-1": 1208, "symmetry": "Au", "relative_intensity": 63, "raman_active": false, "kinetic_energy": "O 53%, S 42%", "motion": "stretches S–O antisymmetrically"}, {"frequency_cm-1": 1219, "symmetry": "Ag", "relative_intensity": null, "raman_active": true, "kinetic_energy": "O 57%, S 42%", "motion": "stretches S–O antisymmetrically"}, {"frequency_cm-1": 1239, "symmetry": "Ag", "relative_intensity": null, "raman_active": true, "kinetic_energy": "O 40%, S 38%, H 22%", "motion": "stretches S–O antisymmetrically"}, {"frequency_cm-1": 1310, "symmetry": "Au", "relative_intensity": 7, "raman_active": false, "kinetic_energy": "O 44%, S 32%, H 24%", "motion": "stretches S–O antisymmetrically"}, {"frequency_cm-1": 1333, "symmetry": "Au", "relative_intensity": 2, "raman_active": false, "kinetic_energy": "H 69%, O 17%", "motion": "bends HSO₄ groups"}, {"frequency_cm-1": 1335, "symmetry": "Ag", "relative_intensity": null, "raman_active": true, "kinetic_energy": "H 87%", "motion": "bends HSO₄ groups"}, {"frequency_cm-1": 2563, "symmetry": "Ag", "relative_intensity": null, "raman_active": true, "kinetic_energy": "H 92%", "motion": "stretches O–H"}, {"frequency_cm-1": 2566, "symmetry": "Au", "relative_intensity": 100, "raman_active": false, "kinetic_energy": "H 92%", "motion": "stretches O–H"}, {"frequency_cm-1": 3549, "symmetry": "Ag", "relative_intensity": null, "raman_active": true, "kinetic_energy": "H 94%", "motion": "stretches O–H"}, {"frequency_cm-1": 3550, "symmetry": "Au", "relative_intensity": 26, "raman_active": false, "kinetic_energy": "H 94%", "motion": "stretches O–H"}]}, "structure": {"cell": {"a": 5.785, "b": 9.04, "c": 9.58, "alpha": 65.08, "beta": 87.75, "gamma": 88.82}, "sites": [["Th", "2i", 0.2461, 0.3244, 0.3239], ["H", "2i", 0.1313, 0.7747, 0.0935], ["H", "2i", 0.4503, 0.1785, 0.7717], ["S", "2i", 0.2501, 0.398, 0.6881], ["S", "2i", 0.2546, 0.6951, 0.925], ["S", "2i", 0.2632, 0.8765, 0.4084], ["O", "2i", 0.0168, 0.4292, 0.7357], ["O", "2i", 0.0593, 0.7109, 0.8282], ["O", "2i", 0.0722, 0.7675, 0.4995], ["O", "2i", 0.1974, 0.0448, 0.379], ["O", "2i", 0.2205, 0.8207, 0.9958], ["O", "2i", 0.286, 0.2155, 0.7887], ["O", "2i", 0.2698, 0.5329, 0.049], ["O", "2i", 0.2691, 0.4294, 0.5261], ["O", "2i", 0.3054, 0.8594, 0.2646], ["O", "2i", 0.4242, 0.4888, 0.7267], ["O", "2i", 0.4682, 0.7499, 0.8328], ["O", "2i", 0.4748, 0.8301, 0.5003]], "relaxed_in": "r²SCAN", "starting_structure": "a calculated one from the Materials Project"}, "ground_state": {"method": "r²SCAN", "program": "dft", "energy_above_hull_meV_per_atom": 0, "magnetic_order": "none"}, "notes_on_the_results": {"notes": ["The Born charges, as means over directions and each element's atoms, are 6.24 for Th, 0.76 for H, 3.97 for S and −1.64 for O. A line's dipole needn't follow from the mean Born charges, since their principal values run from 0.30 to 2.01 for H, from 2.91 to 4.74 for S and from −3.91 to −0.72 for O.", "A proton lies in a short hydrogen bond, which harmonic vibrations describe poorly."]}, "run_times": {"this_property": ["r²SCAN DFPT Γ-point phonons, permittivity and Born charges with their ground state (36 atoms, 24 k-points, further k-points of its own for the field's response): 2.4 min on 16 vCPUs (Intel Xeon)."]}}